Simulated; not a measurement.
{"formula": "CsNbB2O6", "space_group": "Pmn2_1", "property": "point defect", "of": {"defect": "Nb vacancy"}, "method": {"name": "r²SCAN supercell at one k-point, searched from several starting structures in PBEsol, corrected for its size, and set against HSE06's band edges", "program": "VASP 6.6.1, with our DFT code for the band edges and the permittivity, and pydefect 0.10.1 for the correction"}, "notes": ["Charges from +3 to −5 were calculated, in a supercell of 80 atoms whose images lie 11.0 Å apart. There, at one mean-value k-point, away from Γ, VASP relaxed 47 defect structures with PBEsol, and then, with r²SCAN, the best at each charge that the defect held. A relaxation stops, often at its first step in the second functional, once it is predicted to gain under 4 meV more in the first or 8 meV in the second, and that gain is counted. One that runs out of steps may have up to 50 meV left. The size correction (after Kumagai and Oba) uses a static permittivity of 8.4 to 10.6 by axis.", "Only the nearest neighbours are listed, so longer bonds may be left out.", "The remaining notes are on the crystal's structure and ground state.", "In a wide-gap oxide of Ti, V, Nb, Ta, Mo or W, the gap in r²SCAN is typically 0 to 15% below the measured edge of absorption, by our tests."], "structure": {"cell": {"a": 7.579, "b": 3.996, "c": 9.766}, "sites": [["Cs", "2a", 0, 0.0305, 0], ["Nb", "2a", 0, 0.3859, 0.3897], ["B", "4b", 0.1632, 0.5111, 0.678], ["O", "2a", 0, 0.5346, 0.7439], ["O", "2a", 0, 0.937, 0.3889], ["O", "4b", 0.1765, 0.4408, 0.5429], ["O", "4b", 0.191, 0.4346, 0.2551]], "relaxed_in": "r²SCAN", "starting_structure": "a measured one from the Crystallography Open Database"}, "values": {"stable_charges": null, "transition_levels": null}, "ground_state": {"method": "r²SCAN", "program": "our DFT code", "energy_above_hull_meV_per_atom": 0, "magnetic_order": "none"}, "notes_on_the_results": {"notes": ["The band edges are HSE06's, by our DFT code, 4.8 eV apart. Aligned by the mean electrostatic potential, HSE06's valence-band top lies 0.74 eV below r²SCAN's, and its conduction-band bottom 0.27 eV above r²SCAN's, whose gap is 3.81 eV with the supercell's settings. Unless it is said below, a deep level stays put while those edges move, so its depth changes by that edge's shift.", "The defect's levels aren't settled, since at a charge of −2 a run didn't finish or didn't settle, and at a charge of +3, +1, −1, −3, −4 and −5 the whole cell rearranged. Started from the same rearrangement, the perfect supercell gains nothing that matters in PBEsol, so the rearrangement is the defect's own, and reaches too far for this cell.", "The study goes on without counting those runs of the defect, so none of the numbers below is settled. That leaves no calculated state at a charge of +1, −1, −2, −3, −4 and −5, though one there may be stable. It may lie far lower, so any formation energy below may be far too high, and any charge beyond those that were calculated is a guess. As the Fermi level rises through the gap, the defect's charge goes from +2 to 0. (+2/0) isn't settled: at a charge of +1, a state that holds its electron may be missing. Whatever that state's energy, the charges +2 and 0 cross 0.63 eV above the valence-band top and 4.18 eV below the conduction-band bottom. The charge of 0 may not be stable at all, since the state at a charge of +1 may lie lower.", "At a charge of 0, with one unpaired electron and 81% of the atoms' spin on one O, one O atom nearby moves 1.9 Å, into the empty site, and then has 2 O at 1.45 Å, while one other O atom moves 1.7 Å away from the site. At a charge of +2, with one unpaired electron and 84% of the atoms' spin on one O, one O atom nearby moves 2.3 Å, into the empty site, and then has 2 O at 1.31 to 1.54 Å, while one other O atom moves 1.7 Å, and 4 atoms have between them formed 3 O–O bonds of 1.31 to 1.54 Å.", "Formation energy, not settled: 6.90 eV with the Fermi level in mid-gap (5.64 eV at the valence-band top and 6.90 eV at the conduction-band bottom), under the conditions of growth that favour the defect most, with a chemical potential, counted from the element at 0 K, of −7.81 eV for Nb, in equilibrium with O₂ gas at 1000 K and 1 bar and solid Cs₂B₄O₇ (structure by analogy). Under the conditions that favour it least, it costs 7.03 eV more.", "At a charge of +3, +2, +1, −1, −2, −3, −4 and −5 at least one starting structure didn't settle, or rearranged the whole cell, and is left out. At a charge of −3 or above, the vacancy's holes can bond the anions around it in many ways. So further starting structures brought those anions together, or moved one towards the empty site. The most promising new structures, if any, were also relaxed in r²SCAN, and count where it finds them clearly lower. A still lower one isn't ruled out.", "These further numbers aren't settled. States at a charge of +3, +1, −1, −3, −4 and −5 aren't counted, since the whole cell rearranged. If they are counted, then by r²SCAN's own states, at +3, +2, +1, 0, −1, −3, −4 and −5, (+2/+1) lies 0.01 eV inside the valence band, (+3/+1) lies 1.09 eV above the valence-band top, (+1/0) lies 1.27 eV above the valence-band top, (0/−1) lies 1.78 eV above the valence-band top, (−1/−3) lies 1.58 eV below the conduction-band bottom, (−3/−5) lies 1.56 eV below the conduction-band bottom and the uncounted state at a charge of −4 misses being stable by 0.44 eV. The formation energy in mid-gap is then 6.27 eV, under the conditions of growth that favour the defect most."], "on_the_method": {"known_error": "This sort of defect wasn't checked systematically, but donors' levels deeper than 0.1 eV were 0.4 eV from measured ones on average, and anion vacancies' 0.6 eV; formation energies were 0.5 eV off for Schottky and Frenkel pairs, nearly all in halides, and a like calculation of neutral oxygen vacancies was 0.8 eV off."}}, "run_times": {"this_property": ["Our DFT code, r²SCAN single point (20 atoms, 36 k-points): 16 s on 4 vCPUs (Intel Xeon).", "Our DFT code, HSE06 single point with band energies (20 atoms, 20 k-points, bands at 4 k-points): 45 s on 16 vCPUs (AMD EPYC).", "Our DFT code, r²SCAN single point with band energies (20 atoms, 72 k-points, bands at 4 k-points): 23 s on 4 vCPUs (AMD EPYC).", "Our DFT code, r²SCAN DFPT Γ-point phonons, permittivity and Born charges with their ground state (20 atoms, 36 k-points, further k-points of its own for the field's response): 57 s on 16 vCPUs (AMD EPYC).", "pydefect, finite-size charge corrections, 58 runs: 2 to 4 s each on 4 vCPUs, summing to 2.3 min.", "Its runs, timed or not, include those on the perfect crystal, and any on an element, but not those behind its hull of competing phases."]}}